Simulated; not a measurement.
{"formula": "La4MgNi2", "space_group": "Cc", "property": "relaxed structure and formation energy", "method": {"name": "r²SCAN", "program": "dft", "known_error": "On alloys and other crystals with few anions or none in our tests, it missed measured formation enthalpies by 0.05 eV per atom and volumes by 1.5% on average. Its competing phases and elements may have used any of our builds. Put on one zero, their energies agreed within 0.13 meV per atom in nine of ten, but about one magnetic run in fifty ended in another state."}, "notes": ["A learned potential took the relaxation's first steps, and DFT finished it. No distortion of lower symmetry was looked for, except any that an order of spins or orbitals brings, so the crystal may be unstable against one.", "The hull is built from a list of measured and predicted phases of these elements, in the same method. Most of those were relaxed by a learned potential and then loosely by DFT, which in a few left the potential's cell as it was.", "In our tests the cohesive energies of 22 transition metals missed by 0.4 eV per atom on average, and a compound carries its elements' errors in proportion.", "The states at the Fermi level are averaged over about 0.1 eV.", "A label such as La1 counts that element's sites, in the structure's order.", "The formation energy is relative to double hcp La, hcp Mg and ferromagnetic fcc Ni.", "Our list of phases has no other structure of this formula, so none was compared."], "structure": {"cell": {"a": 8.529, "b": 16.187, "c": 7, "beta": 127.05}, "sites": [["La", "4a", 0, 0.0197, 0], ["La", "4a", 0.0012, 0.4199, 0.6602], ["La", "4a", 0.2806, 0.2879, 0.2365], ["La", "4a", 0.4337, 0.2865, 0.867], ["Mg", "4a", 0.3627, 0.1134, 0.5798], ["Ni", "4a", 0.129, 0.1555, 0.8119], ["Ni", "4a", 0.2119, 0.4113, 0.4981]], "relaxed_in": "r²SCAN", "before_relaxation": {"source": "a calculated one from the Alexandria database", "space_group": "Cc", "cell": {"a": 8.674, "b": 16.086, "c": 7.026, "beta": 128.04}, "sites": [["La", "4a", 0, 0.0183, 0], ["La", "4a", 0.0014, 0.4214, 0.6711], ["La", "4a", 0.2685, 0.2865, 0.2279], ["La", "4a", 0.4189, 0.2863, 0.8574], ["Mg", "4a", 0.3527, 0.1144, 0.5726], ["Ni", "4a", 0.1241, 0.1527, 0.8147], ["Ni", "4a", 0.2072, 0.4128, 0.4947]]}}, "values": {"formation_energy_eV_per_atom": -0.146, "energy_above_hull_meV_per_atom": 71, "cohesive_energy_eV_per_atom": 3.97, "band_gap_eV": 0.0, "states_at_fermi_level_per_eV_per_atom": 0.94, "unenhanced_sommerfeld_coefficient_mJ_per_K2_per_mol_of_atoms": 2.23, "density_g_per_cm3": 6.0, "volume_Å3_per_atom": 27.55, "magnetic_order": "none", "dimensions_of_bonding": 3, "is_polar": true, "nearest_neighbours_Å": {"La–Ni": 2.64, "Mg–Ni": 2.66}, "neighbours": {"La1": "4 Ni (1 at 2.69 and 3 at 3.09 to 3.34 Å), 6 La at 3.53 to 3.85 Å and 2 Mg at 3.53 and 3.64 Å", "La2": "3 Ni (1 at 2.64, 1 at 2.86 and 1 at 3.34 Å, the nearest two 108° apart), 2 Mg at 3.27 and 3.52 Å and 5 La at 3.73 to 3.86 Å [1 more Mg at 3.81 Å]", "La3": "3 Ni (1 at 2.84, 1 at 3.00 and 1 at 3.24 Å), 2 Mg at 3.43 and 3.50 Å and 7 La at 3.53 to 3.86 Å", "La4": "3 Ni (1 at 2.66, 1 at 2.90 and 1 at 3.19 Å), 2 Mg at 3.29 and 3.41 Å and 8 La at 3.53 to 3.85 Å [1 more Ni at 3.75 Å]", "Mg": "2 Ni at 2.66 and 3.31 Å and 7 La at 3.27 to 3.53 Å", "Ni1": "7 La at 2.66 to 3.34 Å and 1 Mg at 3.31 Å", "Ni2": "6 La at 2.64 to 3.34 Å and 1 Mg at 2.66 Å"}, "lowest_mixture_of_other_formulas": [{"formula": "La12MgNi6", "space_group": "Im-3", "share_of_atoms": 0.814, "formation_energy_eV_per_atom": -0.224, "structure_is_from": "Alexandria"}, {"formula": "LaMg3", "space_group": "Fm-3m", "share_of_atoms": 0.114, "formation_energy_eV_per_atom": -0.152, "structure_is_from": "the Materials Project"}, {"formula": "La2MgNi2", "space_group": "P4/mbm", "share_of_atoms": 0.071, "formation_energy_eV_per_atom": -0.248, "structure_is_from": "the Materials Project"}], "energy_above_that_mixture_meV_per_atom": 71}, "notes_on_the_results": {"notes": ["No lower state came from starting with parallel or opposed spins."]}, "run_times": {"relaxation_and_ground_state": ["The learned potential PET-OMat, first guess at the structure, which DFT may not use (14 atoms): 11 s on 4 vCPUs (AMD EPYC).", "r²SCAN single point, 2 runs (14 atoms): 46 s (90 k-points, light settings) and 2.2 min (36 k-points, spin-polarised) on 4 vCPUs (Intel Xeon).", "r²SCAN single point, 22 runs (14 atoms): from 19 s to 74 s (both of those: 90 k-points, spin-polarised, light settings) on 16 vCPUs, summing to 18 min.", "r²SCAN relaxation (14 atoms, 120 k-points, 8 steps): 86 s on 16 vCPUs (Intel Xeon).", "r²SCAN single point with band energies (14 atoms, 128 k-points, bands at 164 k-points): 53 s on 16 vCPUs (Intel Xeon).", "Together these used 5.7 vCPU-hours."]}}